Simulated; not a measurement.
{"formula": "Ca2Mg5Si8O22F2", "space_group": "C2/m", "property": "spin–orbit splittings at the band edges", "method": {"name": "r²SCAN with spin–orbit coupling", "program": "dft", "known_error": "In our tests on 11 semiconductors with no atom heavier than tellurium, r²SCAN's split-off energies were typically 5% under the measured ones (in Carrier and Wei, arXiv:cond-mat/0403409), while its gaps are usually too narrow, and its spin splittings have had only one test against measurement (Sakano et al., arXiv:1205.3005)."}, "notes": ["The bands, and so the gap, were made self-consistent with spin–orbit coupling, with no atom moved.", "The crystal has an inversion, which with time reversal keeps every level twofold, so no band's spins are split.", "The remaining notes are on the crystal's structure and ground state.", "The gap in r²SCAN is typically 20 to 30% too narrow, by our tests."], "structure": {"cell": {"a": 9.82, "b": 17.998, "c": 5.268, "beta": 104.65}, "sites": [["Ca", "4g", 0, 0.2779, 0], ["Mg", "2c", 0, 0, 0.5], ["Mg", "4g", 0, 0.0883, 0], ["Mg", "4h", 0, 0.1762, 0.5], ["Si", "8j", 0.2111, 0.3289, 0.6957], ["Si", "8j", 0.218, 0.4163, 0.2029], ["O", "4i", 0.3405, 0, 0.7926], ["O", "8j", 0.1124, 0.0848, 0.718], ["O", "8j", 0.1185, 0.1698, 0.2244], ["O", "8j", 0.1354, 0.2512, 0.7081], ["O", "8j", 0.1527, 0.3647, 0.3989], ["O", "8j", 0.1551, 0.3807, 0.9117], ["F", "4i", 0.1017, 0, 0.2121]], "relaxed_in": "r²SCAN", "starting_structure": "a measured one from the Crystallography Open Database"}, "values": {"r²SCAN_gap_without_the_coupling_eV": 5.98, "r²SCAN_gap_with_the_coupling_eV": 5.98, "valence_top_at": "Γ", "conduction_bottom_at": "Γ", "valence_spin_splitting_meV": 0, "valence_spin_splitting_coefficient_α_eV_Å": 0, "conduction_spin_splitting_meV": 0, "conduction_spin_splitting_coefficient_α_eV_Å": 0}, "ground_state": {"method": "r²SCAN", "program": "dft", "energy_above_hull_meV_per_atom": 0, "magnetic_order": "none"}, "notes_on_the_results": {"notes": ["Without the coupling, neither edge is a threefold level that lies clear of the other bands, so no split-off energy is given."]}, "run_times": {"this_property": ["r²SCAN+SOC single point with band energies (39 atoms, 24 k-points, with a search for the band edges over many further k-points): 41 s on 16 vCPUs (AMD EPYC)."]}}